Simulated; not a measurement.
{"series": "The electrons' wind on dissolved Ga in conductors for wiring", "what_changes": "the conductor, and the jump where it has several", "about": "These values are gathered from the members' own records, and the series may have further members that aren't given here. A pair of members is compared in the methods that have both. The methods disagree on it if two put it in opposite orders, each by more than any stated margin, and it's otherwise too close to tell if one is within that margin. Signs are counted likewise. A percentage is null where the mean size is within the margin. Agreement between methods doesn't show that they're right.", "quantities": [{"quantity": "the wind's coefficient K, in µΩ·cm, for a current along the jump", "methods_and_checks": ["By our own script, with one relaxation time, on Hamiltonians from plane-wave PAW DFT, for a named jump into a vacancy in the bulk. K is the current's work over the whole jump, divided by the jump's length, the charge e and the current density. It's negative where the atom is pushed along the electrons' flow, towards the anode, and K over the metal's resistivity is the wind's part of this jump's effective charge Z*. The field's direct force isn't in it. An element's measured Z* combines all the jumps that carry it through the crystal, and a solute's also has the flow of vacancies around it. This method missed its lab check. Against 14 firmly measured effective charges times resistivities, nearly all in noble or simple metals, the main method had the wrong sign in 1 (sodium, whose cold cell distorted), and erred by a factor of 1.7 on average, with a wrong sign counted as tenfold. Against 14 less certain ones it had the wrong sign in 4, and the factor was 3.3. In transition metals its sign was wrong in 3 of 4. Most measurements include the direct force, and laboratories differ severalfold. We found none for Ru, Mo, Rh, Ir, W or a compound."], "members": [{"member": "Ga's jump of 2.53 Å along [0 0.5 0.5] in Cu", "r²SCAN": -166.0, "PBEsol": -151.0, "RPBE": -181.0, "LAK": -198.0}, {"member": "Ga's jump of 2.64 Å along [0.33 0.67 0.5] in Ru", "note": "With its copies this jump leads through the whole crystal. For a current along c, r²SCAN gives 79. For a current across c, r²SCAN gives 47. K's real sign may be the opposite, since this method often had the wrong sign against the few, uncertain measurements in transition metals.", "r²SCAN": 68.0, "PBEsol": 68.0, "RPBE": 70.0, "LAK": 68.0}, {"member": "Ga's jump of 2.69 Å along [0 0.5 0.5] in Rh", "note": "K's real sign may be the opposite, since this method often had the wrong sign against the few, uncertain measurements in transition metals.", "r²SCAN": 47.0, "PBEsol": 48.0, "RPBE": 48.0, "LAK": 44.0}, {"member": "Ga's jump of 2.70 Å along [1 1 0] in Ru", "note": "With its copies this jump leads only within layers. K's real sign may be the opposite, since this method often had the wrong sign against the few, uncertain measurements in transition metals.", "r²SCAN": 62.0, "PBEsol": 61.0, "RPBE": 64.0, "LAK": 64.0}, {"member": "Ga's jump of 2.72 Å along [0 0.5 0.5] in Ir", "note": "K's real sign may be the opposite, since this method often had the wrong sign against the few, uncertain measurements in transition metals.", "r²SCAN": 42.0, "PBEsol": 42.0, "RPBE": 42.0, "LAK": 41.0}, {"member": "Ga's jump of 2.73 Å along [0.5 0.5 0.5] in Mo", "note": "K's real sign may be the opposite, since this method often had the wrong sign against the few, uncertain measurements in transition metals.", "r²SCAN": 40.0, "PBEsol": 39.0, "RPBE": 40.0, "LAK": 41.0}, {"member": "Ga's jump of 2.86 Å along [0.5 0.5 0.5] in Ta", "note": "K's real sign may be the opposite, since this method often had the wrong sign against the few, uncertain measurements in transition metals.", "r²SCAN": 82.0, "PBEsol": 84.0, "RPBE": 85.0, "LAK": 67.0}, {"member": "Ga's jump of 2.74 Å along [0.5 0.5 0.5] in W", "note": "K's real sign may be the opposite, since this method often had the wrong sign against the few, uncertain measurements in transition metals.", "r²SCAN": 22.0, "PBEsol": 27.0, "RPBE": 25.0, "LAK": 10.0}, {"member": "Ga's jump of 2.83 Å along [0 0.5 0.5] in Al", "r²SCAN": -138.0, "PBEsol": -145.0, "RPBE": -149.0, "LAK": -128.0}, {"member": "Ga's jump of 2.86 Å along [0.5 0.5 0.5] in Nb", "note": "K's real sign may be the opposite, since this method often had the wrong sign against the few, uncertain measurements in transition metals.", "r²SCAN": 61.0, "PBEsol": 60.0, "RPBE": 64.0, "LAK": 66.0}, {"member": "Ga's jump of 2.58 Å along [0.5 0.5 0.5] in V"}, {"member": "Ga's jump of 2.77 Å along [0 0.5 0.5] in Pd"}, {"member": "Ga's jump of 2.79 Å along [0 0.5 0.5] in Pt"}, {"member": "Ga's jump of 2.90 Å along [0 0.5 0.5] in Ag", "r²SCAN": -349.0, "PBEsol": -300.0, "RPBE": -373.0, "LAK": -441.0}, {"member": "Ga's jump of 2.92 Å along [0 0.5 0.5] in Au", "r²SCAN": -211.0, "PBEsol": -182.0, "RPBE": -230.0, "LAK": -275.0}]}]}